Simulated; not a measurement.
{"formula": "Fr2KAl3F12", "space_group": "R-3m", "property": "relaxed structure and formation energy", "method": {"name": "r²SCAN", "program": "dft", "known_error": "On oxides and halides in our tests, it missed measured formation enthalpies by 0.07 eV per atom and volumes by 1% on average."}, "notes": ["A learned potential took the relaxation's first steps, and DFT finished it. No distortion of lower symmetry was looked for, except any that an order of spins or orbitals brings, so the crystal may be unstable against one.", "The values with spin–orbit coupling rest on a further run, with no atom moved. All the others leave it out.", "The hull is built from a list of measured and predicted phases of these elements, in the same method. Most of those were relaxed by a learned potential and then loosely by DFT, which in a few left the potential's cell as it was.", "A label such as F1 counts that element's sites, in the structure's order.", "The formation energy is relative to bcc Fr (a calculated form, as the solid has never been made), bcc K, fcc Al and F₂ molecules.", "Our list of phases has no other structure of this formula, so none was compared.", "Nearly all the compounds of Fr from which the hull is built are copies of like elements' compounds, so a missing competing phase is likelier than usual.", "Francium has no stable isotope, so this crystal is radioactive.", "The gap of a halide in r²SCAN is typically 25 to 35% too narrow, by our tests."], "structure": {"cell": {"a": 7.084, "c": 19.149}, "sites": [["Fr", "6c", 0, 0, 0.3829], ["K", "3a", 0, 0, 0], ["Al", "9d", 0.5, 0, 0.5], ["F", "18h", 0.1241, 0.8759, 0.1617], ["F", "18h", 0.1576, 0.8424, 0.7418]], "relaxed_in": "r²SCAN", "before_relaxation": {"source": "a guess, made by putting other elements into another crystal's structure, with its cell estimated from like compounds, by learned potentials and a fit to DFT's volumes", "space_group": "R-3m", "cell": {"a": 7.131, "c": 19.011}, "sites": [["Fr", "6c", 0, 0, 0.383], ["K", "3a", 0, 0, 0], ["Al", "9d", 0.5, 0, 0.5], ["F", "18h", 0.1245, 0.8755, 0.16], ["F", "18h", 0.1547, 0.8453, 0.7403]]}}, "values": {"formation_energy_eV_per_atom": -3.649, "energy_above_hull_meV_per_atom": 0, "band_gap_eV": 7.72, "gap_is_direct": false, "least_direct_gap_eV": 7.73, "density_g_per_cm3": 4.75, "volume_Å3_per_atom": 15.41, "magnetic_order": "none", "formation_energy_with_spin_orbit_eV_per_atom": -3.649, "band_gap_with_spin_orbit_eV": 7.68, "least_direct_gap_with_spin_orbit_eV": 7.68, "dimensions_of_bonding": 3, "is_polar": false, "nearest_neighbours_Å": {"Al–F": 1.76, "K–F": 2.59, "Fr–F": 3.07}, "neighbours": {"Fr": "15 F at 3.07 to 3.58 Å", "K": "6 F at 2.59 Å [KF₆ octahedron; 6 more F at 3.45 Å]", "Al": "6 F (2 at 1.76 and 4 at 1.84 Å) [AlF₆ octahedron]", "F1": "2 Al at 1.84 Å (148° apart) and 2 Fr at 3.35 and 3.47 Å", "F2": "1 Al at 1.76 Å, 1 K at 2.59 Å and 3 Fr (1 at 3.07 and 2 at 3.58 Å)"}, "shortest_distances_of_other_pairs_Å": {"Al–Al": 3.54, "K–Al": 3.79}, "lowest_mixture_of_other_formulas": [{"formula": "FrAlF4", "space_group": "Pnma", "share_of_atoms": 0.667, "formation_energy_eV_per_atom": -3.622, "structure_is_by_analogy": true}, {"formula": "KAlF4", "space_group": "P2_1/m", "share_of_atoms": 0.333, "formation_energy_eV_per_atom": -3.653, "structure_is_from": "the Materials Project"}], "energy_above_that_mixture_meV_per_atom": -17}, "notes_on_the_results": {"notes": ["Through its 6 F, Al shares corners with 4 Al (Al–F–Al 148°). That count leaves out Fr and K.", "The relaxed crystal is itself among the listed phases, one built by analogy with a form of Cs₂KAl₃F₁₂.", "No moments survive from a start with parallel spins.", "The band gap is indirect, from the zone-boundary point k = (0, 0, 1.5) to Γ. The least direct gap lies at Γ. Here k is in the reciprocal axes of the conventional cell."]}, "run_times": {"relaxation_and_ground_state": ["The learned potential PET-MAD, first guess at the structure, which DFT may not use (18 atoms): 13 s on 4 vCPUs (AMD EPYC).", "r²SCAN single point, 3 runs (18 atoms): from 7 s (25 k-points) to 36 s (50 k-points, spin-polarised) on 4 vCPUs (AMD EPYC), summing to 65 s.", "r²SCAN relaxation (18 atoms, 50 k-points, 7 steps): 64 s on 4 vCPUs (Intel Xeon).", "r²SCAN single point with band energies, 2 runs (18 atoms, 50 k-points): 10 s (bands at 6 k-points) and 15 s (bands at 32 k-points) on 4 vCPUs (AMD EPYC).", "r²SCAN+SOC single point with band energies (18 atoms, 25 k-points, bands at 9 k-points): 25 s on 16 vCPUs (AMD EPYC).", "Together these used 18 vCPU-minutes."]}}